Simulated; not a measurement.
{"formula": "Li2NbF6", "space_group": "P-31m", "property": "surface energy and band edges", "of": {"face": "(1 0 -1 1)", "termination": "F, with F at 1.00 Å and Li at 1.27 Å beneath it as cut"}, "method": {"name": "r²SCAN on a slab, with HSE06 for the band edges that are marked so", "program": "dft", "known_error": "Magnets with a gap are untested, and on ten faces of other crystals ionisation energies were on average 0.8 eV too low in r²SCAN and 0.4 eV off in HSE06, and up to 1.7 and 1.1 too low."}, "notes": ["The slab was started in the crystal's magnetic order, and no other was tried at the face.", "The band edges are the crystal's own, and leave out the face's states in the gap.", "The moments are sizes, for each element's outermost atoms, however deep those lie. Each is within a sphere whose radius is about 0.4 of its atom's shortest bond, so a change in that bond at the face changes the value by that alone.", "The cut isn't flat, but goes round some atoms.", "The cut breaks 19.3 Li–F (1.97 to 2.03 Å) bonds per nm², for the two new faces together.", "The slab's atoms weren't shaken in DFT, so any distortion that orders the orbitals at the face may have been missed. In our tests with a U on six faces whose ions have a choice of orbitals, shaking lowered two surface energies, by 12 and 23%.", "The slab is bare and stoichiometric. A learned potential (PET-OMat) chose its cut and starting positions, from which r²SCAN relaxed it, with its middle held. A reconstruction may have been missed.", "The remaining notes are on the crystal's structure and ground state.", "r²SCAN can choose the wrong magnetic order, or give one to a crystal that really has none."], "caution": "The crystal's structure or ground state is in some doubt; see the notes after the results.", "structure": {"cell": {"a": 4.914, "c": 4.628}, "sites": [["Li", "2c", "1/3", "2/3", 0], ["Nb", "1b", 0, 0, 0.5], ["F", "6k", 0.3251, 0, 0.2429]], "relaxed_in": "r²SCAN", "starting_structure": "a measured one from the Crystallography Open Database", "slab": {"atoms": 108, "thickness_A": 18.7, "surface_cell": {"a": 6.75, "b": 9.69, "gamma": 72.0}}}, "values": {"surface_energy_J_per_m2": 0.36, "ionisation_energy_eV": 5.12, "electron_affinity_eV": 4.38, "ionisation_energy_hse06_eV": 6.25, "electron_affinity_hse06_eV": 3.95, "gap_at_face_eV": 0.53, "filled_surface_states_above_valence_top_eV": 0.22, "tensile_surface_stress_averaged_over_directions_N_per_m": 0.3, "outer_atoms_move_out_from_slab_middle_A": {"F": 0.01}, "moment_within_spheres_of_topmost_atoms_μB": {"Nb": 0.43}, "their_moment_within_spheres_in_the_crystal_μB": {"Nb": 0.5}}, "ground_state": {"method": "r²SCAN", "program": "dft", "energy_above_hull_meV_per_atom": 2, "magnetic_order": "antiferromagnetic", "kind_of_order_is_decided_in_this_method": false}, "notes_on_the_results": {"notes": ["The remaining notes are on the crystal's structure and ground state.", "The magnetic order is undecided, since the lowest states are too close to rank with confidence.", "In its magnetic order, a distortion strains the crystal by up to 1.5% and shifts atoms by up to 0.02 Å, which is averaged out in the structure that is given.", "Without a U, the gap in r²SCAN of a compound with moments on an open d shell can be several times too narrow."]}, "run_times": {"this_property": ["The learned potential PET-OMat, first guess at the structure, which DFT may not use (36 atoms): 15 s on 4 vCPUs (AMD EPYC).", "The learned potential PET-OMat, screening and relaxations of candidate slabs, 6 runs: from 9 s (at most 96 atoms) to 5.9 min (at most 200 atoms, 4 faces) on 16 vCPUs, summing to 16 min.", "r²SCAN relaxation in a fixed cell, 6 runs (spin-polarised, cell with vacuum): from 83 s (72 atoms, 12 k-points, 7 steps) to 14 min (288 atoms, 6 k-points, 6 steps) on 16 vCPUs, summing to 44 min.", "r²SCAN single point, 11 runs (spin-polarised): from 28 s (72 atoms, 6 k-points, cell with vacuum) to 10 min (288 atoms, 6 k-points, cell with vacuum) on 16 vCPUs, summing to 36 min.", "r²SCAN single point with band energies, 5 runs (spin-polarised): from 13 s (36 atoms, 18 k-points, bands at 1 k-point) to 19 min (288 atoms, 6 k-points, bands at 14 k-points, cell with vacuum) on 16 vCPUs, summing to 39 min.", "HSE06 single point with band energies (36 atoms, 18 k-points, bands at 4 k-points, spin-polarised): 30 s on 16 vCPUs (AMD EPYC).", "HSE06 single point, 2 runs (6 k-points, spin-polarised, cell with vacuum): 11 min (72 atoms) and 22 min (108 atoms) on 16 vCPUs (Intel Xeon).", "Together these used 45 vCPU-hours.", "These runs were for 3 cuts of its faces together."]}}